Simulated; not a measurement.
{"formula": "Ca2LuNbO6", "space_group": "P2_1/c", "property": "lattice thermal conductivity", "of": {"temperature_K": 600}, "method": {"name": "the phonons' Boltzmann equation with three-phonon, four-phonon and isotope scattering, and wave-like tunnelling between branches, on forces from r²SCAN", "program": "The DFT code, phono3py 4.13 and FourPhonon 1.3, with our own scripts for the force constants", "known_error": "In our test of r²SCAN near 300 K on 7 crystals with such strongly damped phonons, it was typically a factor of 1.4 from the measured value, and mostly too low."}, "notes": ["The crystal is taken as perfectly ordered, and any mixing of its elements on one kind of site, as in a solid solution, would usually lower the conductivity, and greatly if their masses differ widely.", "The conductivity is a mean over directions, for the perfect lattice as it is at 0 K, whether or not that survives to this temperature.", "The force constants were fitted to the forces in 70 randomly displaced supercells, with Born charges found by perturbation theory with r²SCAN.", "The strongest bonds set the cubic forces' share, which says little of a loosely held atom.", "The carriers' medians are weighted by the heat that each mode carries, and that of the free path needn't be the product of the other two. These medians follow whichever modes still carry the heat, so more scattering can raise them.", "Branches are counted from the lowest at each wavevector.", "The phonons' mesh has 315 wavevectors, and a listed mode's share of the heat is that of all its equivalent wavevectors together. The modes nearest Γ also stand for the longer waves that the mesh misses, so their shares, and those of the lowest frequencies, depend on the mesh. The four-phonon rates are sampled at random, so the lifetime and share of a mode that is scattered mostly that way can be far off.", "Tunnelling between branches is in the conductivity, and is left out of the shares of the heat and of the medians.", "An element's sites are numbered in the order in which the structure lists them.", "Wavevectors q are in the reciprocal axes of the conventional cell.", "The remaining notes are on the crystal's structure and ground state.", "In a wide-gap oxide of Ti, V, Nb, Ta, Mo or W, the gap in r²SCAN is typically 0 to 15% below the measured edge of absorption, by our tests."], "caution": "Some of these results are doubtful; see the notes after them.", "values": {"conductivity_W_per_m_K": 1.8, "conductivity_by_axis_W_per_m_K": {"a": 1.8, "b": 1.8, "c": 1.9}, "principal_conductivities_W_per_m_K": [1.8, 1.8, 1.9], "isotopically_pure_conductivity_W_per_m_K": 1.8, "conductivity_in_100_nm_grains_W_per_m_K": 1.7, "conductivity_by_axis_within_one_100_nm_grain_W_per_m_K": {"a": 1.7, "b": 1.6, "c": 1.7}, "frequency_below_which_heat_is_carried_in_100_nm_grains_cm-1": {"50%": 69, "90%": 287}, "percent_of_heat_by_the_lowest_three_branches_in_100_nm_grains": 66, "lattice_thermal_diffusivity_mm2_per_s": 0.6, "isochoric_heat_capacity_MJ_per_m3_K": 3.04, "heat_carriers": {"median_free_path_nm": 12, "median_speed_km_per_s": 3.2, "median_lifetime_ps": 2.8, "percent_of_heat_capacity_that_carries_half_the_heat": 0.35}, "frequency_below_which_heat_is_carried_cm-1": {"50%": 60, "90%": 258}, "percent_of_heat_by_frequency_cm-1": {"0 to 50": 30, "50 to 100": 44, "100 to 150": 9, "150 to 200": 4, "200 to 250": 4, "250 to 300": 2, "300 to 350": 2, "350 to 400": 2, "over 400": 4}, "percent_of_heat_by_branch": {"1": 23, "2": 24, "3": 24, "4": 2, "5": 2, "6": 1, "7 to 60": 24}, "modes_that_carry_the_most_heat": [{"branch": 3, "at": "q = (0, 1/7, 0)", "equivalent_wavevectors": 2, "frequency_cm-1": 57, "speed_km_per_s": 6.5, "lifetime_ps": 5.0, "percent_of_heat": 4.1}, {"branch": 3, "at": "q = (0, 0, 1/5)", "equivalent_wavevectors": 2, "frequency_cm-1": 58, "speed_km_per_s": 6.6, "lifetime_ps": 5.2, "percent_of_heat": 3.8}, {"branch": 3, "at": "q = (1/9, 0, 0)", "equivalent_wavevectors": 2, "frequency_cm-1": 52, "speed_km_per_s": 6.0, "lifetime_ps": 6.2, "percent_of_heat": 3.7}, {"branch": 2, "at": "q = (1/9, 0, −1/5)", "equivalent_wavevectors": 2, "frequency_cm-1": 30, "speed_km_per_s": 3.8, "lifetime_ps": 13, "percent_of_heat": 3.0}, {"branch": 3, "at": "q = (0, 1/7, 1/5)", "equivalent_wavevectors": 4, "frequency_cm-1": 78, "speed_km_per_s": 5.7, "lifetime_ps": 2.9, "percent_of_heat": 2.8}, {"branch": 1, "at": "q = (0, 1/7, 0)", "equivalent_wavevectors": 2, "frequency_cm-1": 31, "speed_km_per_s": 3.6, "lifetime_ps": 11, "percent_of_heat": 2.8}, {"branch": 3, "at": "q = (1/9, 0, −1/5)", "equivalent_wavevectors": 2, "frequency_cm-1": 50, "speed_km_per_s": 6.2, "lifetime_ps": 4.4, "percent_of_heat": 2.6}, {"branch": 1, "at": "q = (1/9, 0, 0)", "equivalent_wavevectors": 2, "frequency_cm-1": 30, "speed_km_per_s": 3.7, "lifetime_ps": 12, "percent_of_heat": 2.6}], "heat_capacity_weighted_anharmonic_linewidth_percent_of_frequency": 7.0, "cubic_forces_at_classical_thermal_displacements_percent_of_harmonic": 22, "four_phonon_percent_of_heat_carrying_phonons_scattering": 22, "tunnelling_percent_of_conductivity": 40}, "structure": {"cell": {"a": 5.552, "b": 5.766, "c": 9.719, "beta": 124.76}, "sites": [["Ca", "4e", 0.2623, 0.054, 0.7477], ["Lu", "2a", 0, 0, 0], ["Nb", "2d", 0.5, 0, 0.5], ["O", "4e", 0.1546, 0.0432, 0.2634], ["O", "4e", 0.2637, 0.6876, 0.0538], ["O", "4e", 0.3785, 0.213, 0.0617]], "relaxed_in": "r²SCAN", "starting_structure": "a calculated one from the Open Quantum Materials Database"}, "ground_state": {"method": "r²SCAN", "program": "dft", "energy_above_hull_meV_per_atom": 0, "magnetic_order": "none"}, "notes_on_the_results": {"notes": ["The direction of the lowest principal value lies along b.", "The conductivity would be 20% higher without four-phonon scattering, and unchanged in the relaxation-time approximation.", "Our own correction for the longest sound waves, which phono3py's mesh samples poorly, gives 12% of the conductivity.", "The grains' walls are taken to scatter every phonon. The conductivity in grains includes 0.74 W/(m K) of tunnelling, which was calculated again with the walls' scattering added to the modes' widths. The values by axis within one grain include tunnelling.", "Tunnelling isn't calculated again for the mean values without four-phonon scattering and with one isotope of each element, but is held at 0.74 W/(m K).", "By the fitted force constants, the lowest optical mode at Γ is 87 cm⁻¹, moving the atoms mostly along b, with 48% of its kinetic energy on Lu and 34% on O (20% on O2 and 13% on O3); and the lowest mode of the waves that double the cell, at q = (0, 0, 1/2), is 65 cm⁻¹, moving the atoms mostly along a, with 51% of its kinetic energy on Lu, 18% on O, 16% on Nb and 15% on Ca. A mode can be low because its atoms are heavy, so these shares needn't show which atom is held most loosely.", "At 600 K its phonons are strongly damped. Heat then also shifts their frequencies, which is left out, and can change the value by a third or more.", "A separate calculation of its harmonic spectrum, by frozen waves, found no imaginary mode at its own wavevectors.", "The remaining notes are on the crystal's structure and ground state.", "Learned potentials relaxed some other structures of this formula and put them higher, and DFT didn't calculate them, so one may still be lower."]}, "run_times": {"this_property": ["Drawing of randomly displaced supercells: 2 s on 4 vCPUs (AMD EPYC).", "r²SCAN single point, 74 runs: from 9 s (80 atoms, 4 k-points) to 38 s (100 atoms, 2×2×2 k-mesh) on 16 vCPUs (AMD EPYC), summing to 19 min.", "r²SCAN DFPT permittivity and Born charges with their ground state (20 atoms, 36 k-points, further k-points of its own for the field's response): 23 s on 16 vCPUs (AMD EPYC).", "phono3py and FourPhonon, phonon Boltzmann transport with three-phonon scattering and randomly sampled four-phonon processes, after a fit of force constants to given forces (20 atoms, 315 three-phonon q-points): 4.5 min on 16 vCPUs (AMD EPYC).", "Together these used 6.5 vCPU-hours."]}}